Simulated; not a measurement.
{"formula": "BaPt4P6", "space_group": "C2/c", "property": "band gap", "method": {"name": "HSE06, without phonons or spin–orbit coupling, but for the values that name the coupling", "program": "dft", "known_error": "In our tests on nine compounds of Pd, Pt or Ir without moments, none an oxide, fluoride or chloride, HSE06 missed the measured gap by 0.3 eV on average, either way."}, "notes": ["HSE06's band edges were sought on its k-mesh, at points where the ground state's bands lie at or near their edges, and where its own levels pointed to a narrower gap. So a place that symmetry doesn't fix is usually taken from those bands, and is only rough.", "The change that spin–orbit coupling makes to the gap is from HSE06 made self-consistent with it.", "Coordinates of k are in the reciprocal axes of the conventional cell."], "structure": {"cell": {"a": 8.413, "b": 8.038, "c": 11.54, "beta": 90.49}, "sites": [["Ba", "4e", 0, 0.1055, 0.25], ["Pt", "4a", 0, 0, 0], ["Pt", "4b", 0, 0.5, 0], ["Pt", "8f", 0.2138, 0.206, 0.7501], ["P", "8f", 0.1079, 0.4773, 0.6945], ["P", "8f", 0.1382, 0.2461, 0.949], ["P", "8f", 0.2503, 0.366, 0.4479]], "relaxed_in": "r²SCAN", "starting_structure": "a guess, made by putting other elements into another crystal's structure, and relaxing or resizing it with learned potentials"}, "values": {"band_gap_eV": 0.99, "gap_type": "indirect", "valence_top_at": "near k = (0.79, 0, 0.07)", "conduction_bottom_at": "near k = (0.52, 0, 0.03)", "least_direct_gap_eV": 1.14, "least_direct_gap_at": "near k = (0.63, 0, −0.02)", "band_gap_with_spin_orbit_eV": 1.04, "least_direct_gap_with_spin_orbit_eV": 1.18}, "ground_state": {"method": "r²SCAN", "program": "dft", "energy_above_hull_meV_per_atom": 3, "band_gap_eV": 0.71, "band_gap_with_spin_orbit_eV": 0.75, "magnetic_order": "none"}, "notes_on_the_results": {"notes": ["At their nearest, the two edges' k-points lie 0.21 Å⁻¹ apart."]}, "run_times": {"this_property": ["HSE06 single point with band energies (22 atoms, 48 k-points, bands at 7 k-points): 70 s on 32 vCPUs (Intel Xeon).", "HSE06 single point with band energies (22 atoms, 8 k-points, bands at 3 k-points): 30 s on 16 vCPUs (Intel Xeon).", "HSE06+SOC single point with band energies (22 atoms, 8 k-points, bands at 3 k-points): 2.0 min on 32 vCPUs (Intel Xeon).", "Together these used 1.8 vCPU-hours."]}}